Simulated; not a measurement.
{"formula": "V7Ge", "space_group": "Pm-3", "property": "surface energy and work function", "of": {"face": "(1 1 0)", "terminations": ["VGe, with 2 V at 0.84 Å beneath it as cut", "2 V, with 2 V at 0.84 Å and 2 V at 1.68 Å beneath it as cut"]}, "method": {"name": "r²SCAN on a slab", "program": "dft", "known_error": "In our r²SCAN tests, work functions were 0.2 eV too low on average and up to 0.7 (37 faces of 16 crystals), and five elements' mean surface energies within 21% of measurement; compounds' are untested."}, "notes": ["The surface stress is rough: in our test on one face of a metal, it went from 0.8 to 1.9 N/m with the mesh and the thickness.", "The cut breaks 50.4 V–V (2.31 to 2.90 Å) and 18.9 V–Ge (2.66 Å) bonds per nm², for the two new faces together.", "The slab's two sides differ, so its energy and stress are their means, and any pair of numbers is in the order of the terminations.", "The slab is bare and stoichiometric. A learned potential (PET-OMat) chose its cut and starting positions, from which r²SCAN relaxed it, with its middle held. A reconstruction may have been missed, and no other thickness was tried."], "structure": {"cell": {"a": 4.74}, "sites": [["V", "1a", 0, 0, 0], ["V", "6f", 0.2441, 0, 0.5], ["Ge", "1b", 0.5, 0.5, 0.5]], "relaxed_in": "r²SCAN", "starting_structure": "a calculated one, made by putting other elements into a structure from the Materials Project or the Crystallography Open Database and relaxing it with the learned potential PET-OMat", "slab": {"atoms": 32, "thickness_A": 13.4, "surface_cell": {"a": 4.74, "b": 6.7, "gamma": 90.0}}}, "values": {"mean_surface_energy_J_per_m2": 2.81, "work_function_eV": [4.01, 3.8], "mean_tensile_surface_stress_averaged_over_directions_N_per_m": 2.4, "outer_atoms_move_out_from_slab_middle_A": [{"V": -0.2, "Ge": -0.13}, {"V": -0.17}]}, "ground_state": {"method": "r²SCAN", "program": "dft", "energy_above_hull_meV_per_atom": 0, "magnetic_order": "none"}, "notes_on_the_results": {"notes": ["Another cut of this face gives 2.91 J/m², as the mean of its two sides.", "Another cut of this face gives 2.89 J/m²."]}, "run_times": {"this_property": ["The learned potential PET-OMat, first guess at the structure, which DFT may not use (8 atoms): 8 s on 4 vCPUs (Intel Xeon).", "The learned potential PET-OMat, screening and relaxations of candidate slabs, 3 runs (at most 112 atoms): from 63 s (1 face) to 3.6 min (9 faces) on 16 vCPUs (AMD EPYC), summing to 5.8 min.", "r²SCAN relaxation in a fixed cell, 2 runs (cell with vacuum, 6 steps): 1.8 min (24 atoms, 64 k-points) and 3.0 min (32 atoms, 36 k-points) on 4 vCPUs (Intel Xeon 6975P-C).", "r²SCAN single point, 2 runs (cell with vacuum): 29 s (24 atoms, 144 k-points) and 30 s (32 atoms, 81 k-points) on 16 vCPUs (AMD EPYC).", "r²SCAN single point, 2 runs (8 atoms): 28 s (2,016 k-points) and 66 s (1,944 k-points) on 4 vCPUs.", "r²SCAN relaxation in a fixed cell, 4 runs (cell with vacuum): from 83 s (32 atoms, 48 k-points, 8 steps) to 2.6 min (32 atoms, 48 k-points, 12 steps) on 16 vCPUs (AMD EPYC), summing to 8.6 min.", "r²SCAN single point, 6 runs: from 30 s (16 atoms, 1,200 k-points) to 1.9 min (64 atoms, 60 k-points, cell with vacuum) on 16 vCPUs (AMD EPYC), summing to 7.6 min.", "r²SCAN single point (8 atoms, 2,160 k-points): 61 s on 4 vCPUs (AMD EPYC).", "Together these used 6.6 vCPU-hours.", "These runs were for 6 cuts of its faces together."]}}